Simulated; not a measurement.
{"formula": "Fe2NbAl", "space_group": "Fm-3m", "property": "band gap under pressure", "method": {"name": "r²SCAN, from cells of slightly less and more volume with the shape and atoms relaxed, at 0 K", "program": "dft", "known_error": "In our tests of r²SCAN on nine mostly stiff crystals without moments, the gap's dE/d ln V was on average 1.0 eV from the measured one and its dE/dP 7 meV per GPa, though a soft crystal's error per GPa can be many times that."}, "notes": ["The remaining notes are on the crystal's structure and ground state.", "r²SCAN puts the magnetic metals Cr, Fe and Co too low in energy beside many of their compounds, so one that has been made can seem unstable, most of all where that element is among its competing phases.", "In an intermetallic compound, boride, carbide or silicide of a transition metal, the gap in r²SCAN can be too wide as well as too narrow."], "caution": "Some of these results are doubtful; see the notes after them.", "structure": {"cell": {"a": 5.875}, "sites": [["Fe", "8c", 0.25, 0.25, 0.25], ["Nb", "4a", 0, 0, 0], ["Al", "4b", 0.5, 0.5, 0.5]], "relaxed_in": "r²SCAN", "starting_structure": "a calculated one from the Open Quantum Materials Database"}, "values": {"gap_slope_with_pressure_meV_per_GPa": null, "gap_slope_with_log_volume_eV": null, "least_direct_gap_slope_with_log_volume_eV": 2.59, "hydrostatic_bulk_modulus_GPa": 227}, "ground_state": {"method": "r²SCAN", "program": "dft", "energy_above_hull_meV_per_atom": 18, "band_gap_eV": 0.6, "magnetic_order": "none"}, "notes_on_the_results": {"notes": ["With 2% less and more volume (steps of 0.02 in ln V), and the shape and atoms relaxed, the pressure changes by +4.74 and −4.36 GPa, which is a bulk modulus of 227 GPa.", "The r²SCAN gap changes by −54 meV when squeezed and by +36 meV when stretched. Those make no single slope, as the top of the valence bands moves to another k-point when stretched. The squeezed side alone gives a dE/d ln V of 2.71 eV and the stretched side 1.80, and neither counts as a result.", "The least direct gap changes by −54 meV when squeezed and by +50 meV when stretched, so its dE/d ln V is 2.59 eV and its dE/dP is −11.4 meV per GPa."]}, "run_times": {"this_property": ["r²SCAN relaxation in a fixed cell, 3 runs (4 atoms, 9×9×9 k-mesh, 1 step): 5 s each on 4 vCPUs (AMD EPYC), summing to 15 s.", "r²SCAN single point with band energies, 3 runs (4 atoms, 432 k-points, bands at 33 k-points): 4 s each on 4 vCPUs (AMD EPYC), summing to 12 s.", "Together these used 1.8 vCPU-minutes."]}}